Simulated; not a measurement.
{"formula": "B4C", "space_group": "R-3m", "property": "relaxed structure and ground state", "method": {"name": "PBE", "program": "dft", "in_general": "The crystal is relaxed with density functional theory in a plane-wave PAW code, using PBE, a GGA functional, with spin. DFT starts from a learned potential's guess (PET-MAD or PET-OMat) where that lies near the starting structure, and from the starting structure too where the guess goes far. A few collinear magnetic orders are tried wherever a moment survives, and the relaxation keeps the starting symmetry unless such an order lowers it. All this is at 0 K, for perfectly ordered crystals, without zero-point energy, spin–orbit coupling, a Hubbard U or long-range dispersion forces.", "caveats": ["This is the ideal B₁₂(CCC) structure that was first published. Real boron carbide has mostly B₁₁C icosahedra and C–B–C chains, and a model of that is calculated apart."]}, "structure": {"cell": {"a": 5.643, "c": 12.109}, "sites": [["B", "18h", 0.1079, 0.8921, 0.3862], ["B", "18h", 0.1659, 0.8341, 0.1405], ["C", "3a", 0, 0, 0], ["C", "6c", 0, 0, 0.1101]], "relaxed_in": "PBE", "starting_structure": "a calculated one from the Materials Project", "before_relaxation": {"space_group": "R-3m", "cell": {"a": 5.634, "c": 12.077}, "sites": [["B", "18h", 0.108, 0.892, 0.3861], ["B", "18h", 0.1659, 0.8341, 0.1405], ["C", "3a", 0, 0, 0], ["C", "6c", 0, 0, 0.1099]]}}, "values": {"volume_Å3_per_atom": 7.42, "density_g_per_cm3": 2.47, "formation_energy_eV_per_atom": -0.03, "band_gap_eV": 1.52, "least_direct_gap_eV": 1.55, "magnetic_order": "none"}, "notes_on_the_results": {"notes": ["Relaxed B₄C: space group R-3m, 15 atoms in the primitive cell, 7.42 Å³ per atom, 2.47 g/cm³", "Neighbours: B1 has 6 B (1 at 1.72, 3 at 1.79 and 2 at 1.83 Å). B2 has 1 C at 1.66 Å and 5 B (2 at 1.75 and 3 at 1.79 Å). C1 has 2 C at 1.33 Å (180° apart). C2 has 1 C at 1.33 Å and 3 B at 1.66 Å.", "Formation energy: −0.030 eV per atom, from α-rhombohedral B (space group R-3m) and graphite (space group P6_3/mmc).", "Magnetism: no moments survive from a start with parallel spins.", "Band gap (PBE): 1.52 eV, indirect, from a point near k = (0.33, 0, 0.29) to a point near k = (0.54, 0, 0.17). At their nearest, the two edges' k-points lie 0.28 Å⁻¹ apart. The least direct gap is 1.55 eV, at the zone-boundary point k = (0.5, 0, 0.5). Here k is in the reciprocal axes of the conventional cell."]}, "run_times": {"this_calculation": ["The learned potential PET-MAD, first guess at the structure, which DFT may not use (15 atoms): 11 s on 4 vCPUs (AMD EPYC).", "PBE single point, 2 runs (15 atoms): 9 s (7×7×7 k-mesh) and 15 s (80 k-points, spin-polarised) on 4 vCPUs (Intel Xeon).", "PBE relaxation (15 atoms, 80 k-points, 5 steps): 6 s on 4 vCPUs (Intel Xeon).", "PBE single point with band energies, 3 runs (15 atoms, 80 k-points): from 2 s (bands at 27 k-points) to 8 s (bands at 15 k-points) on 4 vCPUs (Intel Xeon), summing to 13 s.", "Together these used 3.6 vCPU-minutes."]}}